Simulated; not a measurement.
{"formula": "Co3Al", "space_group": "Cmcm", "property": "orbital make-up of the electronic states", "method": {"name": "r²SCAN, with Löwdin's projections of the states", "program": "our DFT code", "known_error": "In our tests on 61 crystals, our DFT code and VASP agreed within 0.05 eV on a centre and 1 point on a share nine times in ten, but another choice of orbitals often changes a share by 10 to 60% of itself, and typically moves a centre by 0.1 eV, or by 0.3 for an early metal's d and 0.7 for a metal's p."}, "notes": ["Our DFT code projects the states on free atoms' orbitals, made orthogonal by Löwdin's method, and our own script averages over energy, so counts and shares are approximate.", "A shell's centre is the mean energy of the middle 80% of its filled states, over all its element's atoms, and its marks are the means around their 10% and 90% points. Its count includes its share of the bonds, so a formally empty shell has one too.", "Energies are from the Fermi level, and states are counted down to −12 eV, or −17 for Al 3p. A shell may have gaps between its marks, so its centre is a mean and needn't be a level. Weight in a distant band can pull a mark far out, and the centre too.", "Densities of states are of both spins, and are converged to about 5%, except beside narrow peaks and in dips. Those at the Fermi level are averaged over about 0.1 eV, so beside a steep edge they take in its tail.", "The rest of the states lies in shells that aren't named, such as most elements' outer s, or in no orbital, as between the atoms. Most metals' empty p shells aren't projected on, so their neighbours' counts and shares take in part of that weight.", "The remaining notes are on the crystal's structure and ground state.", "r²SCAN puts the magnetic metals Cr, Fe and Co too low in energy beside many of their compounds, so one that has been made can seem unstable, most of all where that element is among its competing phases.", "r²SCAN can give a metal moments that are too large, or that the real one lacks, and can choose the wrong order."], "structure": {"cell": {"a": 5.653, "b": 8.009, "c": 4.02}, "sites": [["Co", "4c", 0, 0.1286, 0.25], ["Co", "8g", 0.2434, 0.8774, 0.25], ["Al", "4c", 0, 0.6261, 0.25]], "relaxed_in": "r²SCAN", "starting_structure": "a calculated one from the Open Quantum Materials Database"}, "values": {"filled_shells": {"Co 3d": {"electrons_per_atom": 7.8, "centre_eV": -2.96, "lower_mark_eV": -5.1, "upper_mark_eV": -1.1}, "Al 3p": {"electrons_per_atom": 2.7, "centre_eV": -4.33, "lower_mark_eV": -7.7, "upper_mark_eV": -1.3}}, "states_at_the_fermi_level_per_eV_per_atom": 0.68, "mean_states_per_eV_per_atom_in_ranges_from_the_fermi_level": {"−1.5 to 0 eV": 0.78, "−0.3 to 0 eV": 0.49, "0 to 0.3 eV": 0.91, "0 to 1.5 eV": 0.86}, "shares_at_the_fermi_level_percent": {"Co 3d": 84, "Al 3p": 8, "the rest": 8}, "states_at_the_fermi_level_per_eV_per_atom_of_its_element": {"Co 3d": 0.76, "Al 3p": 0.21}}, "ground_state": {"method": "r²SCAN", "program": "our DFT code", "energy_above_hull_meV_per_atom": 37, "magnetic_order": "ferromagnetic"}, "notes_on_the_results": {"notes": ["Within 1.5 eV of the Fermi level the density of states, per eV and atom and averaged over about 0.1 eV, is highest (1.66) at −1.20 eV. It stays above half of that from −1.38 to −0.78 eV. Within 1.5 eV of the Fermi level it is lowest (0.28) at −0.50 eV.", "The remaining notes are on the crystal's structure and ground state.", "The crystal's relaxation began in space group P6_3/mmc with 8 atoms in the primitive cell, and didn't keep that symmetry."]}, "run_times": {"this_property": ["Our DFT code, r²SCAN single point with density of states (16 atoms, 315 k-points, 1,536-point k-mesh for the density of states, spin-polarised): 91 s on 16 vCPUs (AMD EPYC)."]}}